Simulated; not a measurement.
{"formula": "NaTlCeCl6", "space_group": "P-31c", "property": "lattice thermal conductivity", "of": {"temperature_K": 300}, "method": {"name": "harmonic phonons by finite displacements in r²SCAN+rVV10", "program": "Our DFT code for the forces and phonopy 4.13 for the interpolation, with our own scripts for the force constants and sums", "known_error": "In our tests of r²SCAN, 11 of 136 crystals with a measured structure had an imaginary mode, and in 7 crystals whose lowest mode was at 20i to 73i cm⁻¹, VASP's lay within 9 cm⁻¹ of it."}, "notes": ["The vibrations are calculated without spin–orbit coupling, which can shift them with such heavy atoms.", "The remaining notes are on the crystal's structure and ground state.", "Without spin–orbit coupling, the gap in r²SCAN+rVV10 of a halide of Tl or Pb is typically about 10% too narrow."], "caution": "Some of these results are doubtful; see the notes after them.", "values": {"conductivity_W_per_m_K": null}, "structure": {"cell": {"a": 7.074, "c": 12.886}, "sites": [["Na", "2c", "1/3", "2/3", 0.25], ["Tl", "2b", 0, 0, 0], ["Ce", "2d", "2/3", "1/3", 0.25], ["Cl", "12i", 0.015, 0.3772, 0.6329]], "relaxed_in": "r²SCAN+rVV10", "starting_structure": "a calculated one from the Alexandria database"}, "ground_state": {"method": "r²SCAN+rVV10", "program": "our DFT code", "energy_above_hull_meV_per_atom": 36, "magnetic_order": "none"}, "notes_on_the_results": {"notes": ["No conductivity was calculated, since the Boltzmann equation needs every phonon to be real.", "There are imaginary modes at 2 of the 4 wavevectors that were calculated. The lowest calculated mode is 13i cm⁻¹ at M. It has 50% of its kinetic energy on Tl, 34% on Cl and 10% on Ce, and moves the atoms mostly perpendicular to c. So the crystal would probably distort at 0 K, unless zero-point motion prevents it. Heat can make such a structure stable, which harmonic phonons can't show."]}, "run_times": {"this_property": ["Our DFT code, r²SCAN+rVV10 single point, 48 runs: from 20 s (18 atoms, 144 k-points) to 3.4 min (36 atoms, 72 k-points) on 16 vCPUs, summing to 77 min.", "Our DFT code, r²SCAN DFPT permittivity and Born charges with their ground state (18 atoms, 48 k-points, 360-point k-mesh for the field's response in a reduced basis): 15 min on 16 vCPUs (Intel Xeon).", "phonopy, phonon spectrum and thermal properties from given force constants (18 atoms): 4 s on 4 vCPUs (AMD EPYC).", "phonopy, phonon density of states from given force constants (18 atoms): 3 s on 4 vCPUs (AMD EPYC).", "Together these used 25 vCPU-hours."]}}